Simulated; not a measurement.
{"formula": "YCu2F6", "space_group": "C2/m", "property": "lattice thermal conductivity", "of": {"temperature_K": 600}, "method": {"name": "the phonons' Boltzmann equation by relaxation times, with three-phonon and isotope scattering but none by electrons or spins, and wave-like tunnelling between branches, on forces from r²SCAN", "program": "The DFT code and phono3py 4.13, with our own scripts for the force constants", "known_error": "In our tests near 300 K, some in PBEsol, crystals that were too anharmonic for this method or had imaginary modes came out at 0.3 to 4 times the measured value."}, "notes": ["The crystal is taken as perfectly ordered, and any mixing of its elements on one kind of site, as in a solid solution, would usually lower the conductivity, and greatly if their masses differ widely.", "An element's sites are numbered in the order in which the structure lists them.", "The supercells' electrons are smeared by 0.2 eV, which weakens any anomaly that comes from the Fermi surface.", "Wavevectors q are in the reciprocal axes of the conventional cell.", "The remaining notes are on the crystal's structure and ground state.", "Without a U, r²SCAN can turn an insulating oxide or halide with moments into a metal.", "r²SCAN can give a metal moments that are too large, or that the real one lacks, and can choose the wrong order."], "caution": "Some of these results are doubtful; see the notes after them.", "structure": {"cell": {"a": 10.804, "b": 3.926, "c": 7.133, "beta": 126.32}, "sites": [["Y", "2a", 0, 0, 0], ["Cu", "4i", 0.1815, 0, 0.6327], ["F", "4i", -0.0009, 0, 0.3069], ["F", "4i", 0.2585, 0, 0.3312], ["F", "4i", 0.3717, 0, 0.9571]], "relaxed_in": "r²SCAN", "starting_structure": "a calculated one from the Alexandria database"}, "values": {"conductivity_W_per_m_K": null}, "ground_state": {"method": "r²SCAN", "program": "dft", "energy_above_hull_meV_per_atom": 120, "magnetic_order": "ferromagnetic", "kind_of_order_is_decided_in_this_method": false}, "notes_on_the_results": {"notes": ["The conductivity isn't settled, since the fitted force constants give imaginary phonons, among them one of 2i cm⁻¹ at q = (1/2, 0, −1/4) (in the Brillouin zone of C2/m), moving the atoms mostly along b, with 40% of its kinetic energy on Cu, 33% on F (11% on F3 and 11% on F2) and 27% on Y, which may be the fit's error or a real instability.", "With the imaginary modes simply left out, phono3py gives 1.4 W/(m K) at 600 K, as a mean over directions, with principal values from 0.71 to 1.7. That is by relaxation times and tunnelling, and without four-phonon scattering. It may be far off, and counts as no value. In our test in DFT, five real crystals with modes of up to 110i cm⁻¹ came out at 0.3 to 1.9 times their measured conductivities.", "The forces are those of the ferromagnetic state that was calculated, at 0 K. Heat that the spins carry is left out, and so is their scattering of phonons. That scattering would lower the lattice's part, above all where the spins are disordered. In r²SCAN the crystal has no gap, or one of under 0.1 eV. Heat that electrons carry, which is most of a good metal's, is left out, and so is their scattering of phonons. In our test, InAs, InSb and black phosphorus, whose calculated gaps are under 0.1 eV, came within 13% of their measured conductivities. Cu, TiC and θ-TaN came within 15% of the lattice's part in published calculations that have that scattering, but W was 4 times as high. Al was about 2 to 3.5 times as high as published even without it. TiN, HfN, TaC and NbC, which were checked for their high values, were 4 to 9 times as high as published lattice parts.", "In its harmonic spectrum, by frozen waves, a mode at Γ or on the zone's boundary is too soft, beside the calculation's noise, to be sure of its frequency or that it's real.", "The remaining notes are on the crystal's structure and ground state.", "The magnetic order is undecided, since the lowest states are too close to rank with confidence."]}, "run_times": {"this_property": ["Drawing of randomly displaced supercells: 2 s on 4 vCPUs (Intel Xeon).", "r²SCAN single point, 162 runs (spin-polarised): from 22 s (27 atoms, 60 k-points) to 3.9 min (45 atoms, 72 k-points) on 16 vCPUs, summing to 3.3 h.", "phono3py, harmonic phonons, after a fit of force constants to given forces (9 atoms, 1,050 q-points): 1.8 min on 16 vCPUs (AMD EPYC).", "phono3py, phonon Boltzmann transport by relaxation times with three-phonon scattering, after a fit of force constants to given forces (9 atoms, 1,050 q-points): 6.5 min on 16 vCPUs (AMD EPYC).", "Together these used 55 vCPU-hours."]}}